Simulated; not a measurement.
{"series": "Ions by the loss of NCO from Ge(NCO)X3, in the gas", "what_changes": "the ligand X", "about": "These values are gathered from the members' own records, and the series may have further members that aren't given here. A pair of members is compared in the methods that have both. The methods disagree on it if two put it in opposite orders, each by more than any stated margin, and it's otherwise too close to tell if one is within that margin. Signs are counted likewise. A percentage is null where the mean size is within the margin. Agreement between methods doesn't show that they're right.", "quantities": [{"quantity": "the threshold at 0 K of dissociative attachment, with the electron on what is lost, in eV", "methods_and_checks": ["A threshold is the least energy that an electron has to bring for the parts at rest, with no barrier or resonance calculated, and a negative one means that the step gives out energy. Single points in PySCF, in a triple-zeta basis with diffuse functions (quadruple zeta for CCSD(T)), on ωB97X-D3(BJ) structures, with a shared spin–orbit shift and, unless the value is vertical, zero-point energy. A member may never have been made. Each ion has the lowest form that any start reached. Other isomers weren't searched for, and may lie lower. Thresholds of attachment aren't checked against measurements."], "members": [{"member": "e⁻ + GeH3(NCO) → GeH3 + NCO⁻ (X = H)", "ωB97M-V": 0.65, "PBE0-D3(BJ)": 0.7, "r²SCAN-D4": 0.64, "B2GP-PLYP-D3(BJ)": 0.71, "CCSD(T)": 0.62}, {"member": "e⁻ + GeMe3(NCO) → GeMe3 + NCO⁻ (X = Me)", "ωB97M-V": 1.04, "PBE0-D3(BJ)": 1.07, "r²SCAN-D4": 1.02, "B2GP-PLYP-D3(BJ)": 1.09, "CCSD(T)": 1.04}, {"member": "e⁻ + GeCl3(NCO) → GeCl3 + NCO⁻ (X = Cl)", "ωB97M-V": 0.37, "PBE0-D3(BJ)": 0.39, "r²SCAN-D4": 0.33, "B2GP-PLYP-D3(BJ)": 0.44, "CCSD(T)": 0.44}], "agreement": {"margin": 0.05, "all methods": {"on_each_member's_sign": {"agree": 3, "disagree": 0}, "on_each_pair's_order": {"agree": 3, "disagree": 0}}, "PBE0-D3(BJ) against ωB97M-V": {"on_each_member's_sign": {"agree": 3, "disagree": 0}, "on_each_pair's_order": {"agree": 3, "disagree": 0}, "mean_difference": 0.0333, "mean_absolute_difference_as_percent_of_the_mean_size": 4.9, "mean_absolute_difference_in_changes_between_members_as_percent_of_their_mean_size": 4.5}, "r²SCAN-D4 against ωB97M-V": {"on_each_member's_sign": {"agree": 3, "disagree": 0}, "on_each_pair's_order": {"agree": 3, "disagree": 0}, "mean_difference": -0.0233, "mean_absolute_difference_as_percent_of_the_mean_size": 3.4, "mean_absolute_difference_in_changes_between_members_as_percent_of_their_mean_size": 4.5}, "B2GP-PLYP-D3(BJ) against ωB97M-V": {"on_each_member's_sign": {"agree": 3, "disagree": 0}, "on_each_pair's_order": {"agree": 3, "disagree": 0}, "mean_difference": 0.06, "mean_absolute_difference_as_percent_of_the_mean_size": 8.7, "mean_absolute_difference_in_changes_between_members_as_percent_of_their_mean_size": 3.0}, "CCSD(T) against ωB97M-V": {"on_each_member's_sign": {"agree": 3, "disagree": 0}, "on_each_pair's_order": {"agree": 3, "disagree": 0}, "mean_difference": 0.0133, "mean_absolute_difference_as_percent_of_the_mean_size": 4.9, "mean_absolute_difference_in_changes_between_members_as_percent_of_their_mean_size": 14.9}}}, {"quantity": "the threshold at 0 K of dissociative ionisation, in eV", "methods_and_checks": ["A threshold is the least energy that an electron has to bring for the parts at rest, with no barrier or resonance calculated, and a negative one means that the step gives out energy. Single points in PySCF, in a triple-zeta basis with diffuse functions (quadruple zeta for CCSD(T)), on ωB97X-D3(BJ) structures, with a shared spin–orbit shift and, unless the value is vertical, zero-point energy. A member may never have been made. Each ion has the lowest form that any start reached. Other isomers weren't searched for, and may lie lower. The check that follows covers only the members that are marked as within it. On 16 measured thresholds of dissociative ionisation (of halomethanes, three hydrides and three carbonyls), ωB97M-V is off by a mean of 0.25 eV (2.1%), which passes the limit of 3% that was set beforehand, as do its trends."], "members": [{"member": "e⁻ + GeH3(NCO) → GeH3⁺ + NCO + 2 e⁻ (X = H)", "ωB97M-V": 12.03, "PBE0-D3(BJ)": 12.12, "r²SCAN-D4": 12.14, "B2GP-PLYP-D3(BJ)": 12.21, "CCSD(T)": 12.18}, {"member": "e⁻ + GeMe3(NCO) → GeMe3⁺ + NCO + 2 e⁻ (X = Me)", "ωB97M-V": 10.76, "PBE0-D3(BJ)": 10.74, "r²SCAN-D4": 10.73, "B2GP-PLYP-D3(BJ)": 10.94, "CCSD(T)": 10.95}, {"member": "e⁻ + GeCl3(NCO) → GeCl3⁺ + NCO + 2 e⁻ (X = Cl)", "ωB97M-V": 12.34, "PBE0-D3(BJ)": 12.33, "r²SCAN-D4": 12.28, "B2GP-PLYP-D3(BJ)": 12.5, "CCSD(T)": 12.46}], "agreement": {"margin": 0.05, "all methods": {"on_each_member's_sign": {"agree": 3, "disagree": 0}, "on_each_pair's_order": {"agree": 3, "disagree": 0}}, "PBE0-D3(BJ) against ωB97M-V": {"on_each_member's_sign": {"agree": 3, "disagree": 0}, "on_each_pair's_order": {"agree": 3, "disagree": 0}, "mean_difference": 0.02, "mean_absolute_difference_as_percent_of_the_mean_size": 0.3, "mean_absolute_difference_in_changes_between_members_as_percent_of_their_mean_size": 7.0}, "r²SCAN-D4 against ωB97M-V": {"on_each_member's_sign": {"agree": 3, "disagree": 0}, "on_each_pair's_order": {"agree": 3, "disagree": 0}, "mean_difference": 0.00667, "mean_absolute_difference_as_percent_of_the_mean_size": 0.6, "mean_absolute_difference_in_changes_between_members_as_percent_of_their_mean_size": 10.8}, "B2GP-PLYP-D3(BJ) against ωB97M-V": {"on_each_member's_sign": {"agree": 3, "disagree": 0}, "on_each_pair's_order": {"agree": 3, "disagree": 0}, "mean_difference": 0.173, "mean_absolute_difference_as_percent_of_the_mean_size": 1.5, "mean_absolute_difference_in_changes_between_members_as_percent_of_their_mean_size": 1.3}, "CCSD(T) against ωB97M-V": {"on_each_member's_sign": {"agree": 3, "disagree": 0}, "on_each_pair's_order": {"agree": 3, "disagree": 0}, "mean_difference": 0.153, "mean_absolute_difference_as_percent_of_the_mean_size": 1.3, "mean_absolute_difference_in_changes_between_members_as_percent_of_their_mean_size": 4.4}}}, {"quantity": "the threshold at 0 K of dissociative attachment, with the electron on what remains, in eV", "methods_and_checks": ["A threshold is the least energy that an electron has to bring for the parts at rest, with no barrier or resonance calculated, and a negative one means that the step gives out energy. Single points in PySCF, in a triple-zeta basis with diffuse functions (quadruple zeta for CCSD(T)), on ωB97X-D3(BJ) structures, with a shared spin–orbit shift and, unless the value is vertical, zero-point energy. A member may never have been made. Each ion has the lowest form that any start reached. Other isomers weren't searched for, and may lie lower. Thresholds of attachment aren't checked against measurements."], "members": [{"member": "e⁻ + GeH3(NCO) → GeH3⁻ + NCO (X = H)", "ωB97M-V": 2.5, "PBE0-D3(BJ)": 2.54, "r²SCAN-D4": 2.41, "B2GP-PLYP-D3(BJ)": 2.79, "CCSD(T)": 2.6}, {"member": "e⁻ + GeMe3(NCO) → GeMe3⁻ + NCO (X = Me)", "ωB97M-V": 3.3, "PBE0-D3(BJ)": 3.38, "r²SCAN-D4": 3.24, "B2GP-PLYP-D3(BJ)": 3.53, "CCSD(T)": 3.36}, {"member": "e⁻ + GeCl3(NCO) → GeCl3⁻ + NCO (X = Cl)", "ωB97M-V": -0.02, "PBE0-D3(BJ)": 0.06, "r²SCAN-D4": -0.03, "B2GP-PLYP-D3(BJ)": 0.23, "CCSD(T)": 0.17}], "agreement": {"margin": 0.05, "all methods": {"on_each_member's_sign": {"agree": 2, "disagree": 0, "too_close_to_tell": 1}, "on_each_pair's_order": {"agree": 3, "disagree": 0}}, "PBE0-D3(BJ) against ωB97M-V": {"on_each_member's_sign": {"agree": 2, "disagree": 0, "too_close_to_tell": 1}, "on_each_pair's_order": {"agree": 3, "disagree": 0}, "mean_difference": 0.0667, "mean_absolute_difference_as_percent_of_the_mean_size": 3.4, "mean_absolute_difference_in_changes_between_members_as_percent_of_their_mean_size": 1.2}, "r²SCAN-D4 against ωB97M-V": {"on_each_member's_sign": {"agree": 2, "disagree": 0, "too_close_to_tell": 1}, "on_each_pair's_order": {"agree": 3, "disagree": 0}, "mean_difference": -0.0533, "mean_absolute_difference_as_percent_of_the_mean_size": 2.7, "mean_absolute_difference_in_changes_between_members_as_percent_of_their_mean_size": 2.4}, "B2GP-PLYP-D3(BJ) against ωB97M-V": {"on_each_member's_sign": {"agree": 2, "disagree": 0, "too_close_to_tell": 1}, "on_each_pair's_order": {"agree": 3, "disagree": 0}, "mean_difference": 0.257, "mean_absolute_difference_as_percent_of_the_mean_size": 13.2, "mean_absolute_difference_in_changes_between_members_as_percent_of_their_mean_size": 1.8}, "CCSD(T) against ωB97M-V": {"on_each_member's_sign": {"agree": 2, "disagree": 0, "too_close_to_tell": 1}, "on_each_pair's_order": {"agree": 3, "disagree": 0}, "mean_difference": 0.117, "mean_absolute_difference_as_percent_of_the_mean_size": 6.0, "mean_absolute_difference_in_changes_between_members_as_percent_of_their_mean_size": 3.9}}}]}